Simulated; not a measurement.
{"formula": "Pb3GeO5", "space_group": "P2_1", "property": "point defect", "of": {"defect": "Tl on Pb's site", "site": ["Pb", "2a", 0.0058, 0, 0.019]}, "method": {"name": "HSE06 supercell at one k-point, with the atoms held where r²SCAN left them after a search in PBEsol, and corrected for its size", "program": "VASP 6.6.1, with our DFT code for the band gap and the permittivities, and pydefect 0.10.1 for the correction", "known_error": "Only two deep acceptors' levels were checked, which were 0.06 and 0.13 eV deeper than measured; it binds localised holes less deeply than our study in r²SCAN, by up to 2 eV in the widest gaps."}, "notes": ["Spin–orbit coupling is left out, and could move a level in the 6p shell of Tl by half an eV or more, though hardly one in its 6s shell.", "Only the nearest neighbours are listed, so longer bonds may be left out.", "In such a compound of Pb, HSE06's gap may be too wide as well as too narrow, and the levels' depths err with it.", "The remaining notes are on the crystal's structure and ground state.", "The gap in r²SCAN is typically 20 to 30% too narrow, by our tests.", "With spin–orbit coupling a gap in r²SCAN is usually too narrow, so it needn't be nearer the real one than the gap without."], "caution": "Some of these results are doubtful; see the notes after them.", "values": {"host_band_gap_eV": 3.31, "stable_charges": [1, 0, -1], "transition_levels": [{"charges": "+1/0", "above_valence_band_eV": 0.57, "below_conduction_band_eV": 2.73}, {"charges": "0/-1", "above_valence_band_eV": 0.82, "below_conduction_band_eV": 2.48}]}, "structure": {"cell": {"a": 5.314, "b": 10.552, "c": 5.543, "beta": 93.17}, "sites": [["Pb", "2a", 0.0058, 0, 0.019], ["Pb", "2a", 0.0146, 0.7332, 0.4953], ["Pb", "2a", 0.476, 0.2487, 0.0526], ["Ge", "2a", 0.4758, 0.0082, 0.5536], ["O", "2a", 0.1248, 0.6936, 0.8933], ["O", "2a", 0.2, 0.5434, 0.4029], ["O", "2a", 0.3332, 0.0691, 0.8109], ["O", "2a", 0.3296, 0.0904, 0.3058], ["O", "2a", 0.4265, 0.8446, 0.5323]], "relaxed_in": "r²SCAN", "starting_structure": "a measured one from the Crystallography Open Database"}, "ground_state": {"method": "r²SCAN", "program": "our DFT code", "energy_above_hull_meV_per_atom": 0, "magnetic_order": "none"}, "notes_on_the_results": {"notes": ["Charges from +1 to −1 were calculated, in a supercell of 72 atoms whose images lie 11.1 Å apart. There, at one mean-value k-point, away from Γ, VASP relaxed ten defect structures with PBEsol, and then, with r²SCAN, the best at each charge that the defect held. A relaxation stops, often at its first step in the second functional, once it is predicted to gain under 4 meV more in the first or 8 meV in the second, and that gain is counted. One that runs out of steps may have up to 50 meV left. The size correction (after Kumagai and Oba) uses a static permittivity of 12 to 28 by axis. Of three sites it is on the one that is lowest at a charge of −1, by 0.03 and 0.05 eV in PBEsol. Its other charges were started only there, and on another site its levels may differ.", "VASP then ran HSE06 on four of the defect's structures and on the perfect cell, with the atoms held. Those are the states that were stable in r²SCAN or might become so, and the hybrid hasn't tested any other charge. The valence-band top is the perfect cell's highest level, moved by r²SCAN's step from its k-point to the true top, and the gap of 3.3 eV is HSE06's by our DFT code. These values leave out spin–orbit coupling, which narrows the ground state's gap by 0.17 eV.", "As the Fermi level rises through the gap, the defect's charge goes from +1 to 0, then −1. (+1/0) lies 0.57 eV above the valence-band top and 2.73 eV below the conduction-band bottom. (0/−1) lies 0.82 eV above the valence-band top and 2.48 eV below the conduction-band bottom.", "Counting from the valence-band top, the study from r²SCAN's energies, in the same gap, has (+1/0) unsettled at 0.49 eV; (0/−1) at 0.96 eV. That study's energy at a charge of 0 isn't plain r²SCAN's, whose self-interaction tends to spread a carrier. The trapped hole's energy is taken from its orbital, as calculated in the same structure without that carrier.", "At a charge of −1, it has 4 O at 2.45 to 2.91 Å, where Pb had 4 O at 2.22 to 2.57 Å. At a charge of 0, with one unpaired electron and 57% of the atoms' spin on one Tl and one O, it has 4 O at 2.23 to 2.56 Å, where Pb had 4 O at 2.22 to 2.57 Å. At a charge of +1, it has 4 O at 2.14 to 2.57 Å, where Pb had 4 O at 2.22 to 2.57 Å, and lies 0.3 Å off the site.", "With self-interaction taken out, the study in r²SCAN traps a hole 0.96 eV from the valence-band top, at a charge of 0. Methods can differ by half an eV or more on such a carrier, even on one structure.", "The remaining notes are on the crystal's structure and ground state.", "Learned potentials relaxed some other structures of this formula and put them higher, and DFT didn't calculate them, so one may still be lower."]}, "run_times": {"this_property": ["Our DFT code, r²SCAN single point (18 atoms, 36 k-points): 20 s on 4 vCPUs (Intel Xeon 6975P-C).", "Our DFT code, HSE06 single point with band energies (18 atoms, 45 k-points, bands at 2 k-points): 2.7 min on 16 vCPUs (AMD EPYC).", "Our DFT code, r²SCAN single point with band energies (18 atoms, 64 k-points, bands at 4 k-points): 16 s on 4 vCPUs (AMD EPYC).", "Our DFT code, r²SCAN DFPT Γ-point phonons, permittivity and Born charges with their ground state (18 atoms, 48 k-points, further k-points of its own for the field's response): 83 s on 16 vCPUs (AMD EPYC).", "pydefect, finite-size charge corrections, 18 runs: 2 to 5 s each on 4 vCPUs (AMD EPYC), summing to 54 s.", "Its runs, timed or not, include those on the perfect crystal, and the semilocal search for the defect's structures."]}}